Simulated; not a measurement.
{"step": "Ti(C6H6)2* → Ti(cyclo[CCHCHCHCHCH])(C6H6)* + H*", "abbreviations": {"C6H6": "benzene, C6H6"}, "face": "Ti₅Si₃(0001)", "about": "Part of a network of reactions for the thermal atomic layer deposition of Ti5Si3 on itself. The slab was cut from the crystal at rev-vdW-DF2's lattice (a = 7.444, c = 5.105 Å), and is 7.7 Å thick, with its lowest 53% of atoms held and Si and Ti outermost. In rev-vdW-DF2 it had the lowest surface energy of 13 endings of 3 low-index faces that aren't polar, each in its smallest cell, at chemical potentials midway between those of the film's equilibria with its two neighbouring solids. It's a magnet in rev-vdW-DF2, with up to 0.3 μB on an atom, and the learned potentials that proposed its structures take no spin. In rev-vdW-DF2's tests of this slab with Cl, CO and an adatom, a finer k-mesh than the energies' moved an energy of adsorption by up to 0.005 eV (0.2%), and more held layers by 0.08 eV (3.8%), where the percentages are of those energies' mean size. The moments lie in the slab's held underside, and the calculated crystal has none. They vary by a few μB a cell with the method and the k-mesh, at little cost in energy. r²SCAN+rVV10 would make the clean slab a stronger magnet, and 10 meV an atom lower than without spin, but that state isn't used.", "method": "Plane-wave PAW DFT in our DFT code. rev-vdW-DF2 made the structures and vibrations, from starts that learned potentials proposed, and r²SCAN+rVV10, optB88-vdW and RPBE are single points on those structures. optB88-vdW is close kin to rev-vdW-DF2, so their agreement shows little, and RPBE has no dispersion, so it binds large fragments too weakly. A star marks what is adsorbed. Each fragment is alone in its cell on a clean face, where a film that grows is crowded and rough. Energies are electronic, with no zero-point energy unless they say so. The slab is Ti54Si36, with its lowest 48 atoms held, in a cell of 1.44 nm² by 27.5 Å, with a dipole correction. Its k-mesh is 2×2 shifted for structures and 2×2 shifted for energies, which are extrapolated from a Gaussian smearing of 0.2 eV. Each energy had a search for lower electronic states. rev-vdW-DF2's also tested for a magnet, and the other methods have spin only where it found one. Wavenumbers are with the slab held still, so by the reduced mass the stretch of a bond to one of its atoms is too low, by up to about half where that atom is much the lighter. Reactants and products are each at their lowest found, and apart, from runs that aren't among those timed here. For a metal complex that any cycle doses, a whole silane, H2, O2, O3 and N2O, that is only among the forms in which it lands from the gas. Free molecules and solids were relaxed in rev-vdW-DF2 too, in cells and meshes of their own, and each method has one cutoff for them and the slab. Atoms count as bonded within 1.22 times the sum of their covalent radii plus 0.1 Å, and hollows of different stacking aren't told apart.", "search": "The learned potential PET-MAD began 18 scans and 40 guesses with the bonds half made, and refined the lowest, which it also tried at 24 other places. Another learned potential climbed from 32 copies of the lowest tops. DFT tried 1 of the lowest paths, and a lower one may exist. Moves between sites and conformers are taken to be faster than the step. One calculator jumped between all these structures, which is the likely cause of any warning on its trajectory's energy.", "known_errors": ["Against 15 barriers of small molecules on Ru, Rh, Ir and NiAl, derived from measurements (three are those of functionals that match molecular beams, one of them RPBE), the mean absolute error was 0.41 eV (46% of the mean size) in rev-vdW-DF2, 0.50 (55%) in r²SCAN+rVV10, 0.35 (39%) in optB88-vdW and 0.16 (18%) in RPBE. On average rev-vdW-DF2 put the 7 from the gas 0.56 eV (77%) too low, the 5 splittings on the surface 0.29 eV (31%) too low and the 3 recombinations 0.28 eV (22%) too high. In rev-vdW-DF2, 29 differences between them of over 0.2 eV (0.87 on average) were 58% off, and 86% had the right sign. So rev-vdW-DF2 missed our pass mark (0.2 eV and 25%, with differences under 50% off and 85% right in sign). RPBE met it. Trends between faces are barely tested. No measured case had a halogen, a precursor or a large ligand, or was on Mo or a silicide.", "In all 26 whole reactions that were checked against tabulated enthalpies (of metal halides, carbonyls and RuO₄), all four methods put the way from the gaseous precursor to the film too far uphill, by a mean 1.6 to 1.9 eV a molecule (47% to 57% of the mean size). Their spread doesn't show this error, and how it's shared among the steps is unknown.", "A random 162 steps were searched again on PET-MAD alone, about three times as hard and from another seed. In rev-vdW-DF2 its top was over 0.1 eV lower (about 14% of a typical barrier) in 24, and that much higher in 11. Only 10 of the lower ones were converged saddles that lead to the products, and those were at most 0.5 eV lower.", "As a test of the program alone, VASP made r²SCAN+rVV10 single points on the same structures for 1099 steps of smaller fragments without spin. Its barriers differed from our DFT code's by a mean 0.004 eV (0.6% of their mean size), and by at most 0.03."], "outcome": "The top is a saddle that was converged on DFT's forces, with a negative curvature along its mode. DFT relaxations from its two sides gave the structures before and after it. Those could stop at 0.05 eV/Å, so either may be a shelf and no true minimum.", "top_above_the_reactants_eV": {"rev-vdW-DF2": 0.14, "r²SCAN+rVV10": 0.12, "optB88-vdW": 0.21, "RPBE": 0.33, "range": "0.21 eV, 105% of their mean size (0.09 eV without RPBE)"}, "top_above_the_free_molecule_eV": {"rev-vdW-DF2": -2.43, "r²SCAN+rVV10": -2.57, "optB88-vdW": -2.3, "RPBE": -0.17, "range": "2.40 eV, 129% of their mean size (0.27 eV without RPBE)", "signs": "agree"}, "reaction_energy_eV": {"rev-vdW-DF2": -2.62, "r²SCAN+rVV10": -2.72, "optB88-vdW": -2.42, "RPBE": -1.85, "range": "0.87 eV, 36% of their mean size (0.30 eV without RPBE)", "signs": "agree"}, "rates": {"about": "By transition-state theory, at kT/h over the highest in free energy of the top and the two sides, with no tunnelling, diffusion or count of equivalent paths. Where two fragments meet, a constant is per site, and is to be multiplied by both coverages. The adsorbate's atoms vibrate harmonically on a rigid slab, with imaginary modes and those under 50 cm⁻¹ raised to that, which understates the entropy of what is loosely bound.", "°C": [200, 300, 400], "forward": {"rev-vdW-DF2_zero_point_change_to_the_top_eV": -0.17, "rev-vdW-DF2_prefactor_over_the_top_at_300_°C_per_s": "3.8e+12", "log10_rate_constant_per_s": {"rev-vdW-DF2": [12.8, 12.8, 12.8], "r²SCAN+rVV10": [13.0, 13.0, 13.0], "optB88-vdW": [12.0, 12.2, 12.3], "RPBE": [10.7, 11.1, 11.4], "range": [2.3, 1.9, 1.6], "range_without_RPBE": [1.0, 0.8, 0.7]}}, "backward": {"rev-vdW-DF2_zero_point_change_to_the_top_eV": 0.06, "rev-vdW-DF2_prefactor_over_the_top_at_300_°C_per_s": "1.3e+13", "log10_rate_constant_per_s": {"rev-vdW-DF2": [-16.9, -11.7, -8.0], "r²SCAN+rVV10": [-17.8, -12.4, -8.6], "optB88-vdW": [-15.5, -10.5, -7.0], "RPBE": [-10.7, -6.5, -3.6], "range": [7.1, 5.9, 5.0], "range_without_RPBE": [2.3, 1.9, 1.6]}}, "from_the_gas": {"about": "Of an ideal gas that is trapped at every collision, and then either leaves or takes this step, on 15 sites a nm².", "collisions_per_site_and_s_at_10_Pa": [5700.0, 5100.0, 4700.0], "log10_chance_per_collision": {"rev-vdW-DF2": [0.0, 0.0, 0.0], "r²SCAN+rVV10": [0.0, 0.0, 0.0], "optB88-vdW": [0.0, 0.0, 0.0], "RPBE": [-2.9, -3.4, -3.7], "range": [2.9, 3.4, 3.7], "range_without_RPBE": [0.0, 0.0, 0.0]}}}, "in_rev-vdW-DF2": {"apart": {"Ti(C6H6)2*": "Ti to 1 Si; H to 1 Ti (×4); C to 1 Ti (×2); C to 3 Ti", "Ti(cyclo[CCHCHCHCHCH])(C6H6)*": "Ti to 3 Si and 3 Ti; C to 1 Ti (×6); C to 2 Ti; C to 1 Si and 1 Ti; C to 3 Ti; H to 1 Ti", "H*": "H to 3 Ti"}, "along_the_path": {"before": {"eV_against_the_top_on_the_structures_mesh": -0.15, "parting_C10–H11_Å": 1.11, "bonded": "Ti to 1 Si; H to 1 Ti (×4); C to 1 Ti (×2); C to 3 Ti"}, "top": {"eV_against_the_top_on_the_structures_mesh": 0.0, "parting_C10–H11_Å": 1.43, "bonded": "Ti to 1 Si and 2 Ti; C to 1 Ti (×3); H to 1 Ti (×4); C to 3 Ti"}, "after": {"eV_against_the_top_on_the_structures_mesh": -1.54, "parting_C10–H11_Å": 3.16, "bonded": "Ti to 1 Si and 2 Ti; C to 1 Si and 1 Ti; H to 3 Ti; C to 1 Ti (×2); H to 1 Ti (×3); C to 3 Ti"}}, "at_the_top": {"bonds_to_the_slab_Å": {"Ti1–Si(s)": [2.7], "Ti1–Ti(s)": [3.35, 3.35], "C10–Ti(s)": [2.2], "H11–Ti(s)": [1.85], "C16–Ti(s)": [2.18], "H17–Ti(s)": [2.02], "C18–Ti(s)": [2.34, 2.38, 2.38], "H19–Ti(s)": [2.02], "C20–Ti(s)": [2.18], "H21–Ti(s)": [2.02]}, "own_bonds_Å": {"Ti1–C2": 2.39, "Ti1–C4": 2.4, "C2–C4": 1.41, "Ti1–C6": 2.39, "C4–C6": 1.41, "Ti1–C8": 2.43, "C6–C8": 1.4, "Ti1–C10": 2.59, "C8–C10": 1.45, "Ti1–C12": 2.43, "C2–C12": 1.4, "C10–C12": 1.45, "Ti1–C14": 2.27, "Ti1–C16": 2.31, "C14–C16": 1.43, "C16–C18": 1.52, "C18–H19": 1.15, "Ti1–C20": 2.31, "C18–C20": 1.52, "Ti1–C22": 2.27, "C20–C22": 1.43, "Ti1–C24": 2.32, "C14–C24": 1.41, "C22–C24": 1.41}, "bader_charge_e": -1.07, "bader_charges_e": {"Ti1": 1.43, "C2": -0.12, "C4": -0.11, "C6": -0.12, "C8": -0.14, "C10": -0.31, "C12": -0.14, "C14": -0.14, "C16": -0.4, "C18": -0.46, "C20": -0.4, "C22": -0.14, "C24": -0.1}, "work_function_eV": {"clean": 4.54, "with_it": 3.4}, "d_band_centre_of_the_bonded_atoms_when_clean_eV": 0.95, "moment_of_the_cell_μB": {"clean": 1.9, "with_it": 1.56}, "largest_move_of_a_slab_atom_Å": 0.23, "wavenumbers_cm-1": "814i 61 74 97 147 153 168 182 220 234 261 264 284 337 338 374 394 427 455 487 555 580 583 595 595 652 654 736 744 752 793 818 825 836 853 895 902 917 919 934 949 990 1004 1016 1041 1060 1086 1127 1156 1164 1175 1220 1238 1315 1319 1362 1366 1395 1402 1445 1450 1461 1473 1512 2382 2628 2636 3062 3063 3079 3082 3083 3085 3113 3122", "structure_Å": "Ti1 0.00 0.00 2.57; C2 1.22 1.57 3.90; H3 2.17 1.32 4.38; C4 0.00 1.31 4.58; H5 0.00 0.89 5.58; C6 -1.21 1.57 3.91; H7 -2.16 1.33 4.38; C8 -1.21 2.10 2.61; H9 -2.17 2.26 2.11; C10 0.00 2.51 1.92; H11 0.00 3.88 1.54; C12 1.21 2.10 2.61; H13 2.17 2.25 2.11; C14 1.22 -1.66 3.52; H15 2.17 -1.50 4.03; C16 1.21 -1.92 2.12; H17 2.23 -2.25 1.75; C18 0.00 -2.59 1.47; H19 0.00 -3.72 1.70; C20 -1.21 -1.92 2.12; H21 -2.22 -2.25 1.75; C22 -1.21 -1.67 3.52; H23 -2.17 -1.51 4.03; C24 0.00 -1.62 4.24; H25 0.00 -1.43 5.31; Ti(s) -1.53 -1.52 0.00; Ti(s) 1.54 -1.52 0.00; Si(s) 0.00 0.52 -0.09; Ti(s) 0.00 3.18 -0.17; Ti(s) 0.00 -4.14 -0.27"}}, "doubts": ["Some of these results are doubtful; see the notes after them."], "notes_on_the_results": {"doubts": ["Ti(C6H6)2* has no spin in r²SCAN+rVV10, which would make the slab a stronger magnet. Its energy includes rev-vdW-DF2's change with spin less the clean slab's, of -0.09 eV.", "Ti(cyclo[CCHCHCHCHCH])(C6H6)* has no spin in r²SCAN+rVV10, which would make the slab a stronger magnet. Its energy includes rev-vdW-DF2's change with spin less the clean slab's, of -0.03 eV.", "Ti(cyclo[CCHCHCHCHCH])(C6H6)* had the program's warning on its electronic state: changed order, uncompensated moments, unconfirmed state.", "H* has no spin in r²SCAN+rVV10, which would make the slab a stronger magnet. Its energy includes rev-vdW-DF2's change with spin less the clean slab's, of -0.03 eV.", "H* had the program's warning on its electronic state: changed order, unconfirmed state.", "The top has no spin in r²SCAN+rVV10, which would make the slab a stronger magnet. Its energy includes rev-vdW-DF2's change with spin less the clean slab's, of -0.04 eV.", "The top had the program's warning on its electronic state: unconfirmed state."]}, "run_times": ["a search for a fragment's poses with the learned potential PET-MAD (115 atoms): 3,342 s on 16 vCPUs (Intel Xeon).", "a search for a step's saddles with the learned potential PET-MAD (115 atoms): 1,115 s on 16 vCPUs (Intel Xeon).", "rev-vdW-DF2 search for a saddle and its ends in our DFT code, with the learned potential PET-MAD choosing the steps (115 atoms): 1,714 s on 16 vCPUs (AMD EPYC).", "rev-vdW-DF2 relaxation of a slab in our DFT code (90 atoms): 550 s on 16 vCPUs (Intel Xeon).", "rev-vdW-DF2 single point on a slab in our DFT code, with a search for lower electronic states, 5 runs (90 to 115 atoms): 37 to 2,031 s each on 16 vCPUs (AMD EPYC, Intel Xeon).", "r²SCAN+rVV10 single point on a slab in our DFT code, with a search for lower electronic states, 2 runs (90 to 115 atoms): 142 to 281 s each on 16 vCPUs (AMD EPYC).", "optB88-vdW single point on a slab in our DFT code, with a search for lower electronic states, 2 runs (90 to 115 atoms): 755 to 834 s each on 16 vCPUs (AMD EPYC).", "RPBE single point on a slab in our DFT code, with a search for lower electronic states, 2 runs (90 to 115 atoms): 937 to 1,597 s each on 16 vCPUs (AMD EPYC, Intel Xeon).", "searches for saddles and their ends with a learned potential, and not DFT (115 atoms): 29 s on one shared H100.", "rev-vdW-DF2 force constants of an adsorbate by finite differences in our DFT code, 5 runs (115 atoms): 1,511 to 2,378 s each on 16 vCPUs (AMD EPYC, Intel Xeon)."]}